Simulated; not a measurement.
{"step": "Ti(NH3)I* → Ti(NH2)(HI)*", "face": "TiN(100)", "about": "Part of a network of reactions for the thermal atomic layer deposition of TiN on itself. The slab was cut from the crystal at rev-vdW-DF2's lattice (a = 4.230 Å), and is 6.4 Å thick, with its lowest 50% of atoms held and N and Ti outermost. In rev-vdW-DF2 it had the lowest surface energy of 6 endings with the film's own formula, of 6 low-index faces that aren't polar, each in its smallest cell. In rev-vdW-DF2's tests of this slab with Cl, CO and an adatom, a finer k-mesh than the energies' moved an energy of adsorption by up to 0.03 eV (1.4%), a wider cell (where the site was the same) by 0.010 eV (0.5%), and more held layers by 0.12 eV (6.2%), where the percentages are of those energies' mean size. Its low work function can bring the program's warning of density in the vacuum, but 7.5 Å more vacuum moved the energies of NH₃, NH₂ and Br by under 0.001 eV (0.1% of their binding). Vibrations are taken on a rigid slab, so by the reduced mass the stretch of a bond to one of its N, other than H's, can be a quarter or more too low.", "method": "Plane-wave PAW DFT in our DFT code. rev-vdW-DF2 made the structures and vibrations, from starts that learned potentials proposed, and r²SCAN+rVV10, optB88-vdW and RPBE are single points on those structures. optB88-vdW is close kin to rev-vdW-DF2, so their agreement shows little, and RPBE has no dispersion, so it binds large fragments too weakly. A star marks what is adsorbed. Each fragment is alone in its cell on a clean face, where a film that grows is crowded and rough. Energies are electronic, with no zero-point energy unless they say so. The slab is Ti48N48, with its lowest 48 atoms held, in a cell of 1.07 nm² by 25 Å, with a dipole correction. Its k-mesh is 2×2 shifted for structures and 3×3 for energies, which are extrapolated from a Gaussian smearing of 0.2 eV. Each energy had a search for lower electronic states. rev-vdW-DF2's also tested for a magnet, and the other methods have spin only where it found one. Wavenumbers are with the slab held still, so by the reduced mass the stretch of a bond to one of its atoms is too low, by up to about half where that atom is much the lighter. Reactants and products are each at their lowest found, and apart, from runs that aren't among those timed here. Atoms count as bonded within 1.22 times the sum of their covalent radii plus 0.1 Å, and hollows of different stacking aren't told apart.", "search": "The learned potential PET-MAD began 18 scans and 40 guesses with the bonds half made, and refined the lowest, which it also tried at 24 other places. Another learned potential climbed from 32 copies of the lowest tops. DFT tried 2 of the lowest paths, and a lower one may exist. Moves between sites and conformers are taken to be faster than the step. One calculator jumped between all these structures, which is the likely cause of any warning on its trajectory's energy.", "known_errors": ["Against 15 barriers of small molecules on Ru, Rh, Ir and NiAl, derived from measurements (three are those of functionals that match molecular beams, one of them RPBE), the mean absolute error was 0.41 eV (46% of the mean size) in rev-vdW-DF2, 0.50 (55%) in r²SCAN+rVV10, 0.35 (39%) in optB88-vdW and 0.16 (18%) in RPBE. On average rev-vdW-DF2 put the 7 from the gas 0.56 eV (77%) too low, the 5 splittings on the surface 0.29 eV (31%) too low and the 3 recombinations 0.28 eV (22%) too high. In rev-vdW-DF2, 29 differences between them of over 0.2 eV (0.87 on average) were 58% off, and 86% had the right sign. So rev-vdW-DF2 missed our pass mark (0.2 eV and 25%, with differences under 50% off and 85% right in sign). RPBE met it. Trends between faces are barely tested. No measured case had a halogen, a precursor or a large ligand, or was on Mo or a silicide.", "In all 26 whole reactions that were checked against tabulated enthalpies (of metal halides, carbonyls and RuO₄), all four methods put the way from the gaseous precursor to the film too far uphill, by a mean 1.6 to 1.9 eV a molecule (47% to 57% of the mean size). Their spread doesn't show this error, and how it's shared among the steps is unknown.", "A random 162 steps were searched again on PET-MAD alone, about three times as hard and from another seed. In rev-vdW-DF2 its top was over 0.1 eV lower (about 14% of a typical barrier) in 24, and that much higher in 11. Only 10 of the lower ones were converged saddles that lead to the products, and those were at most 0.5 eV lower.", "As a test of the program alone, VASP made r²SCAN+rVV10 single points on the same structures for 1099 steps of smaller fragments without spin. Its barriers differed from our DFT code's by a mean 0.004 eV (0.6% of their mean size), and by at most 0.03."], "outcome": "The top is a saddle that was converged on DFT's forces, with a negative curvature along its mode. DFT relaxations from its two sides gave the structures before and after it. Those could stop at 0.05 eV/Å, so either may be a shelf and no true minimum.", "reaction_energy_eV": {"rev-vdW-DF2": 1.26, "r²SCAN+rVV10": 1.44, "optB88-vdW": 1.25, "RPBE": 1.37, "range": "0.19 eV, 14% of their mean size (0.19 eV without RPBE)", "signs": "agree"}, "in_rev-vdW-DF2": {"apart": {"Ti(NH3)I*": "Ti to 1 N and 4 Ti; I to 1 Ti", "Ti(NH2)(HI)*": "Ti to 1 N and 4 Ti; I to 1 Ti; N to 1 Ti"}, "along_the_path": {"before": {"eV_against_the_top_on_the_structures_mesh": -2.23, "parting_N3–H6_Å": 1.02, "forming_I2–H6_Å": 3.62, "bonded": "Ti to 2 N and 2 Ti; I to 1 Ti"}, "top": {"eV_against_the_top_on_the_structures_mesh": 0.0, "parting_N3–H6_Å": 2.65, "forming_I2–H6_Å": 1.66, "bonded": "Ti to 2 N and 2 Ti"}, "after": {"eV_against_the_top_on_the_structures_mesh": -0.08, "parting_N3–H6_Å": 3.8, "forming_I2–H6_Å": 1.68, "bonded": "Ti to 2 N and 2 Ti"}}, "at_the_top": {"bonds_to_the_slab_Å": {"Ti1–N(s)": [2.08, 2.27], "Ti1–Ti(s)": [2.53, 2.53]}, "own_bonds_Å": {"Ti1–I2": 3.08, "Ti1–N3": 1.96, "N3–H4": 1.02, "N3–H5": 1.02, "I2–H6": 1.66}, "bader_charge_e": 0.54, "bader_charges_e": {"Ti1": 1.19, "I2": -0.04, "N3": -1.26, "H4": 0.33, "H5": 0.33, "H6": -0.02}, "work_function_eV": {"clean": 3.17, "with_it": 3.09}, "d_band_centre_of_the_bonded_atoms_when_clean_eV": 0.79, "largest_move_of_a_slab_atom_Å": 0.19, "wavenumbers_cm-1": "356i 14 21 47 61 115 153 184 222 244 293 385 439 575 1465 1900 3370 3456", "structure_Å": "Ti1 0.00 0.00 1.74; I2 1.47 2.14 3.40; N3 -0.57 -0.84 3.42; H4 -1.46 -0.68 3.89; H5 -0.10 -1.62 3.88; H6 0.79 1.14 4.54; Ti(s) -1.33 1.05 -0.14; Ti(s) 1.48 -0.82 -0.14; N(s) 0.86 1.29 0.08; N(s) -0.72 -1.07 0.11"}}, "run_times": ["a search for a fragment's poses with the learned potential PET-MAD (102 atoms): 372 s on 16 vCPUs (AMD EPYC).", "a search for a step's saddles with the learned potential PET-MAD (102 atoms): 2,293 s on 16 vCPUs (Intel Xeon).", "rev-vdW-DF2 search for a saddle and its ends in our DFT code, with the learned potential PET-MAD choosing the steps, 2 runs (102 atoms): 458 to 9,059 s each on 16 vCPUs (AMD EPYC).", "rev-vdW-DF2 relaxation of a slab in our DFT code (96 atoms): 72 s on 16 vCPUs (Intel Xeon).", "rev-vdW-DF2 single point on a slab in our DFT code, with a search for lower electronic states, 2 runs (96 atoms): 53 to 339 s each on 16 vCPUs (AMD EPYC, Intel Xeon).", "r²SCAN+rVV10 single point on a slab in our DFT code, with a search for lower electronic states, 2 runs (96 to 102 atoms): 141 to 269 s each on 16 vCPUs (AMD EPYC, Intel Xeon).", "optB88-vdW single point on a slab in our DFT code, with a search for lower electronic states, 2 runs (96 to 102 atoms): 53 to 86 s each on 16 vCPUs (AMD EPYC, Intel Xeon).", "RPBE single point on a slab in our DFT code, with a search for lower electronic states, 2 runs (96 to 102 atoms): 46 to 125 s each on 16 vCPUs (AMD EPYC, Intel Xeon).", "searches for saddles and their ends with a learned potential, and not DFT (102 atoms): 33 s on one shared H100.", "rev-vdW-DF2 single point on a slab in our DFT code, with a search for lower electronic states (102 atoms): 263 s on 32 vCPUs (AMD EPYC).", "rev-vdW-DF2 force constants of an adsorbate by finite differences in our DFT code (102 atoms): 803 s on 16 vCPUs (AMD EPYC)."]}